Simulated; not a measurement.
{"formula": "MgRh2SnO6", "space_group": "R3", "property": "band gap", "method": {"name": "HSE06, without phonons or spin–orbit coupling, but for the values that name the coupling", "program": "dft"}, "notes": ["If this gap lies between the filled and the empty d levels of Rh, excitations within that shell can absorb light far below it.", "HSE06's band edges were sought on its k-mesh, at points where the ground state's bands lie at or near their edges, and where its own levels pointed to a narrower gap. So a place that symmetry doesn't fix is usually taken from those bands, and is only rough.", "The change that spin–orbit coupling makes to the gap is from HSE06 made self-consistent with it.", "Coordinates of k are in the reciprocal axes of the conventional cell."], "structure": {"cell": {"a": 5.208, "c": 13.91}, "sites": [["Mg", "3a", 0, 0, 0], ["Rh", "3a", 0, 0, 0.2031], ["Rh", "3a", 0, 0, 0.7028], ["Sn", "3a", 0, 0, 0.5009], ["O", "9b", 0.0363, 0.6701, 0.2721], ["O", "9b", 0.0356, 0.3656, 0.7731]], "relaxed_in": "r²SCAN", "starting_structure": "a calculated one from the Alexandria database"}, "values": {"band_gap_eV": 3.05, "gap_type": "indirect, but nearly direct", "valence_top_at": "near k = (0.55, −0.37, 1.1)", "conduction_bottom_at": "zone-boundary point k = (0, 0.5, 1)", "least_direct_gap_eV": 3.07, "least_direct_gap_at": "zone-boundary point k = (0, 0.5, 1)", "band_gap_with_spin_orbit_eV": 3.01, "gap_type_with_spin_orbit": "indirect", "least_direct_gap_with_spin_orbit_eV": 3.05}, "ground_state": {"method": "r²SCAN", "program": "dft", "energy_above_hull_meV_per_atom": 19, "band_gap_eV": 1.58, "band_gap_with_spin_orbit_eV": 1.53, "magnetic_order": "none"}, "notes_on_the_results": {"notes": ["At their nearest, the two edges' k-points lie 0.23 Å⁻¹ apart."], "on_the_method": {"known_error": "In our tests on 13 compounds of Ru, Rh or Os without moments, to which it gave under 2.3 eV, HSE06's gap was always wider than the measured one, by 0.35 eV on average."}}, "run_times": {"this_property": ["HSE06 single point with band energies, 2 runs (10 atoms): 17 s (50 k-points, bands at 2 k-points) and 24 s (98 k-points, bands at 5 k-points) on 16 vCPUs (AMD EPYC).", "HSE06+SOC single point with band energies (10 atoms, 50 k-points, bands at 2 k-points): 91 s on 16 vCPUs (AMD EPYC).", "Together these used 35 vCPU-minutes."]}}